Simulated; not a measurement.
{"material": "amorphous Sc₀.₇Hf₀.₃O₁.₆₅ on GaN", "family": "amorphous insulators on GaN and silicon carbide", "design": {"channel": "GaN", "host": "Sc", "guest": "Hf", "share": 0.3, "nitrogen": 0}, "what": "one cell of amorphous Sc₀.₇Hf₀.₃O₁.₆₅", "formula": "Hf12Sc28O66", "method": "Quenched from the melt with the learned potential PET-MAD, which also gave the vibrations, and relaxed with its cell in r²SCAN (our DFT code). The gap with vibrations is from one snapshot, so its difference from the gap at rest is noisy. A gap is at Γ. It passes over one filled level for every 20 anions, and up to as many empty ones that are spread over fewer than ten atoms. Our DFT code is version 0.2.0, and VASP is version 6.6.1, in our patched build r10. PET-MAD gives forces in two ways, as the gradient of its energy and by a quicker direct prediction, which needn't agree with it. This cell was quenched with the gradient, and the glasses in the method's own check against measurements with the direct forces. The optical permittivity is from r²SCAN in VASP.", "check_against_measurements": {"summary": "Barriers for holes were compared with 18 photoemission values from three groups, mostly of simple oxides on GaN. A change of insulator within one group's values was 0.63 eV off, against 1.03 eV for predicting no change, but among the metal oxides alone it was hardly better than predicting no change. Barriers for electrons failed the same check (1.6 eV off, no better than no change), and oxynitrides, the interface's own dipole and the other properties are unchecked.", "properties": {"barrier for holes": {"bar": "missed, with an error in a change of 0.63 eV, where 0.5 was allowed and predicting no change gives 1.03", "least_change_taken_as_resolved": "0.65 eV"}}, "failed": {"barrier for electrons": "an error in a change of 1.63 eV, against a bar of 0.50 and 1.60 for predicting no change"}}, "known_limit": "Against 12 measured cases on GaN and SiC, ten of this method's conduction edges were within about 0.8 eV, as often high as low. MgO's was about 3 eV too low, and that of an oxide of Al and Ti 1.5 eV too high. So a change in the barrier for electrons between insulators was no better than predicting none.", "caveats": ["By our own rule, a cell is partly crystallised if its cations' strongest Bragg peak is over half a perfect crystal's. Glassy ones have 0.15 to 0.4 of it, and some lie between.", "The hybrid's gaps of these glasses can miss those of real films by about 2 eV either way. Silica's is 9.9 eV against a measured 8.9 (Afanas'ev and Stesmans, 2000), and MgO's barriers on GaN are 2.3 eV for holes and 0.1 for electrons, against a measured 1.2 and 2.8 (Supardan and colleagues, 2019)."], "quench_ps": 14.4, "partly_crystallised": false, "density_g_cm3": 5.486, "optical_permittivity_zz": 4.059, "gap_ev": {"r2scan": 4.432, "hse06": 5.587, "dielectric_dependent_pbe0": 6.31, "dielectric_dependent_pbe0_with_vibrations": 6.056}, "cations": {"Hf": {"anions_around": 6.083, "median_bond_angstrom": 2.106}, "Sc": {"anions_around": 5.893, "median_bond_angstrom": 2.102}}, "largest_force_left_ev_angstrom": 0.055, "structure_from_learned_potential": {"lattice_angstrom": [[11.035, 0.0, 0.0], [0.0, 11.035, 0.0], [0.0, 0.0, 11.035]], "sites_fractional": [["O", 0.6468, 0.7817, 0.3521], ["O", 0.7226, 0.5869, 0.4053], ["O", 0.4822, 0.5725, 0.515], ["O", 0.3582, 0.1821, 0.7677], ["O", 0.7142, 0.8642, 0.1168], ["O", 0.5533, 0.0877, 0.2091], ["Sc", 0.8906, 0.2111, 0.1737], ["Sc", 0.5564, 0.9193, 0.4306], ["Sc", 0.2457, 0.0103, 0.463], ["O", 0.7014, 0.6236, 0.1359], ["Sc", 0.3711, 0.1111, 0.2131], ["O", 0.2073, 0.1576, 0.3281], ["O", 0.8787, 0.7871, 0.4312], ["Sc", 0.088, 0.4958, 0.607], ["Sc", 0.4184, 0.0453, 0.8896], ["O", 0.4181, 0.3158, 0.5266], ["Hf", 0.5858, 0.744, 0.0501], ["Sc", 0.1105, 0.0222, 0.2261], ["O", 0.9892, 0.3389, 0.6448], ["O", 0.588, 0.4092, 0.372], ["Hf", 0.5689, 0.4169, 0.5676], ["Hf", 0.5375, 0.6248, 0.3454], ["Sc", 0.8394, 0.6779, 0.8249], ["O", 0.7661, 0.3693, 0.5384], ["O", 0.9935, 0.5744, 0.477], ["O", 0.7496, 0.2267, 0.3408], ["Sc", 0.8089, 0.7178, 0.2606], ["O", 0.7368, 0.3732, 0.1737], ["O", 0.2339, 0.6941, 0.1029], ["O", 0.195, 0.6719, 0.6242], ["Hf", 0.7621, 0.1702, 0.5152], ["O", 0.5698, 0.8156, 0.5863], ["O", 0.9637, 0.3385, 0.3235], ["O", 0.6557, 0.7204, 0.8789], ["Sc", 0.8861, 0.9286, 0.0744], ["O", 0.0332, 0.0485, 0.8153], ["Hf", 0.3225, 0.3475, 0.8159], ["O", 0.9192, 0.8153, 0.9135], ["O", 0.4875, 0.4136, 0.7537], ["Hf", 0.101, 0.3792, 0.0326], ["O", 0.9458, 0.7784, 0.1601], ["O", 0.0079, 0.5541, 0.0112], ["O", 0.95, 0.5644, 0.7289], ["Sc", 0.0748, 0.5212, 0.319], ["Sc", 0.6363, 0.0273, 0.0579], ["Hf", 0.7948, 0.4227, 0.3519], ["Hf", 0.1513, 0.0879, 0.9558], ["O", 0.3858, 0.5316, 0.2831], ["O", 0.0146, 0.8821, 0.6314], ["O", 0.944, 0.1397, 0.4887], ["Sc", 0.0687, 0.7356, 0.0226], ["O", 0.7776, 0.2926, 0.8146], ["Sc", 0.2584, 0.6174, 0.7972], ["Sc", 0.5668, 0.564, 0.8247], ["O", 0.2691, 0.4753, 0.949], ["O", 0.5163, 0.9014, 0.9668], ["O", 0.7211, 0.0034, 0.4615], ["O", 0.5665, 0.1564, 0.9427], ["O", 0.7828, 0.7975, 0.695], ["O", 0.4253, 0.6791, 0.7572], ["O", 0.6847, 0.5448, 0.6691], ["O", 0.1894, 0.4422, 0.1772], ["Sc", 0.345, 0.3773, 0.3705], ["Hf", 0.3434, 0.5556, 0.1046], ["O", 0.9292, 0.0321, 0.2491], ["O", 0.285, 0.9494, 0.2584], ["O", 0.078, 0.1868, 0.1096], ["O", 0.4894, 0.5777, 0.9919], ["Sc", 0.0628, 0.7491, 0.4899], ["O", 0.4188, 0.771, 0.4029], ["Hf", 0.8313, 0.4972, 0.0656], ["Sc", 0.5966, 0.2689, 0.241], ["O", 0.9247, 0.3414, 0.0438], ["Sc", 0.3863, 0.7318, 0.5813], ["O", 0.1604, 0.6834, 0.348], ["O", 0.8012, 0.0997, 0.0657], ["O", 0.7686, 0.5184, 0.8941], ["O", 0.4291, 0.0543, 0.4537], ["Sc", 0.1672, 0.8768, 0.7327], ["O", 0.8974, 0.546, 0.2434], ["O", 0.1607, 0.2701, 0.8945], ["Sc", 0.0885, 0.2489, 0.4282], ["O", 0.531, 0.0254, 0.7315], ["Sc", 0.0178, 0.1603, 0.669], ["O", 0.2902, 0.8924, 0.5973], ["O", 0.8295, 0.0971, 0.6792], ["O", 0.7312, 0.9804, 0.8592], ["O", 0.46, 0.7127, 0.1807], ["O", 0.1557, 0.7433, 0.8602], ["Sc", 0.8894, 0.9373, 0.7633], ["Sc", 0.7317, 0.7242, 0.5321], ["Sc", 0.61, 0.8619, 0.7686], ["Hf", 0.8311, 0.426, 0.7136], ["O", 0.1744, 0.4105, 0.443], ["Hf", 0.6765, 0.1464, 0.7981], ["O", 0.0822, 0.948, 0.0579], ["O", 0.6141, 0.2189, 0.6246], ["O", 0.3183, 0.1085, 0.0404], ["O", 0.2323, 0.4506, 0.7105], ["O", 0.1702, 0.1413, 0.5708], ["Sc", 0.4411, 0.1494, 0.6095], ["Sc", 0.9134, 0.9656, 0.4175], ["O", 0.0916, 0.9266, 0.3968], ["Sc", 0.2948, 0.7724, 0.2655], ["O", 0.2571, 0.9749, 0.8551], ["O", 0.416, 0.286, 0.2334]]}, "structure_after_r2scan": {"lattice_angstrom": [[10.824, 0.083, 0.184], [0.083, 11.249, -0.035], [0.184, -0.035, 11.083]], "sites_fractional": [["O", 0.6494, 0.7863, 0.3454], ["O", 0.7109, 0.5818, 0.402], ["O", 0.4682, 0.5585, 0.4999], ["O", 0.3556, 0.1864, 0.7728], ["O", 0.7069, 0.8742, 0.1078], ["O", 0.5502, 0.0982, 0.1956], ["Sc", 0.8982, 0.203, 0.179], ["Sc", 0.5636, 0.9145, 0.4417], ["Sc", 0.2475, 0.0019, 0.4608], ["O", 0.7007, 0.6356, 0.1374], ["Sc", 0.3643, 0.1165, 0.2121], ["O", 0.1948, 0.1384, 0.3297], ["O", 0.8785, 0.7786, 0.439], ["Sc", 0.0942, 0.4891, 0.5999], ["Sc", 0.4166, 0.05, 0.8887], ["O", 0.4086, 0.3207, 0.5525], ["Hf", 0.5841, 0.7552, 0.0483], ["Sc", 0.109, 0.0097, 0.2251], ["O", 0.9956, 0.3339, 0.6389], ["O", 0.5877, 0.3779, 0.394], ["Hf", 0.5698, 0.4126, 0.5763], ["Hf", 0.5345, 0.6396, 0.3375], ["Sc", 0.8506, 0.6755, 0.8357], ["O", 0.7715, 0.3666, 0.5392], ["O", 0.9872, 0.5685, 0.4781], ["O", 0.759, 0.2237, 0.3324], ["Sc", 0.8148, 0.7116, 0.2687], ["O", 0.7175, 0.3869, 0.1798], ["O", 0.2294, 0.7051, 0.1033], ["O", 0.1958, 0.6575, 0.613], ["Hf", 0.7658, 0.1693, 0.5065], ["O", 0.5747, 0.8022, 0.5898], ["O", 0.9677, 0.34, 0.3305], ["O", 0.6581, 0.7224, 0.8783], ["Sc", 0.8837, 0.93, 0.0867], ["O", 0.0329, 0.052, 0.8143], ["Hf", 0.3237, 0.3511, 0.8161], ["O", 0.9163, 0.823, 0.9154], ["O", 0.495, 0.4145, 0.7635], ["Hf", 0.0958, 0.4181, 0.0184], ["O", 0.946, 0.7777, 0.1629], ["O", 0.9919, 0.5715, 0.9931], ["O", 0.9551, 0.559, 0.7285], ["Sc", 0.0732, 0.5128, 0.3188], ["Sc", 0.6386, 0.0351, 0.0463], ["Hf", 0.7922, 0.419, 0.3526], ["Hf", 0.1451, 0.0975, 0.9605], ["O", 0.4175, 0.5206, 0.2604], ["O", 0.0149, 0.8961, 0.6219], ["O", 0.9517, 0.1351, 0.4843], ["Sc", 0.0716, 0.7531, 0.0184], ["O", 0.7778, 0.2916, 0.8044], ["Sc", 0.2497, 0.6173, 0.7906], ["Sc", 0.569, 0.5676, 0.8274], ["O", 0.2717, 0.4928, 0.9413], ["O", 0.5148, 0.9044, 0.957], ["O", 0.7246, 0.004, 0.4635], ["O", 0.5652, 0.1604, 0.9345], ["O", 0.7921, 0.7911, 0.6997], ["O", 0.4216, 0.6686, 0.7528], ["O", 0.6857, 0.5462, 0.6628], ["O", 0.1841, 0.4596, 0.164], ["Sc", 0.3701, 0.4004, 0.3932], ["Hf", 0.3437, 0.5677, 0.1024], ["O", 0.9252, 0.0161, 0.2596], ["O", 0.2948, 0.9513, 0.2509], ["O", 0.0701, 0.1614, 0.1211], ["O", 0.4938, 0.587, 0.9937], ["Sc", 0.0674, 0.7367, 0.4905], ["O", 0.4147, 0.7708, 0.4042], ["Hf", 0.8161, 0.498, 0.0686], ["Sc", 0.5917, 0.2657, 0.2475], ["O", 0.9317, 0.3518, 0.062], ["Sc", 0.3836, 0.7227, 0.5804], ["O", 0.1657, 0.6665, 0.3486], ["O", 0.8074, 0.1003, 0.0677], ["O", 0.7643, 0.5158, 0.8927], ["O", 0.4308, 0.0473, 0.4568], ["Sc", 0.1656, 0.8943, 0.7358], ["O", 0.8959, 0.5411, 0.2406], ["O", 0.1598, 0.2822, 0.9094], ["Sc", 0.0957, 0.2483, 0.4298], ["O", 0.5295, 0.0256, 0.7244], ["Sc", 0.0163, 0.1556, 0.6651], ["O", 0.288, 0.8829, 0.598], ["O", 0.8294, 0.0943, 0.6725], ["O", 0.727, 0.9862, 0.8542], ["O", 0.4519, 0.7236, 0.1799], ["O", 0.1524, 0.7525, 0.8482], ["Sc", 0.8884, 0.9368, 0.7655], ["Sc", 0.7362, 0.7066, 0.5462], ["Sc", 0.611, 0.8649, 0.7715], ["Hf", 0.8346, 0.4252, 0.7099], ["O", 0.1825, 0.4098, 0.4385], ["Hf", 0.674, 0.1487, 0.7857], ["O", 0.0834, 0.9425, 0.0528], ["O", 0.6115, 0.2182, 0.6182], ["O", 0.314, 0.1154, 0.0394], ["O", 0.2276, 0.448, 0.7142], ["O", 0.1807, 0.1349, 0.5727], ["Sc", 0.4305, 0.1503, 0.6084], ["Sc", 0.9219, 0.9534, 0.4333], ["O", 0.1038, 0.9013, 0.3895], ["Sc", 0.2848, 0.7803, 0.2674], ["O", 0.2554, 0.9822, 0.8575], ["O", 0.4066, 0.2801, 0.2666]]}, "run_times": ["r²SCAN and HSE06 on the channel's crystal in our DFT code (4 atoms): 11 s on 16 vCPUs (Intel Xeon).", "melt and quench of the insulator on the channel with PET-MAD, 10 runs (283 atoms): 889 to 1,781 s each on 16 vCPUs (AMD EPYC, Intel Xeon).", "r²SCAN relaxation of the stack in our DFT code, 10 runs (373 atoms): 397 to 949 s each on 16 vCPUs (AMD EPYC, Intel Xeon).", "melt, quench and vibrations of the glass with PET-MAD, on its energy's gradient, 6 runs (106 atoms): 1,701 to 3,241 s each on 4 vCPUs (AMD EPYC, Intel Xeon).", "r²SCAN relaxation of the glass in our DFT code, 6 runs (106 atoms): 97 to 909 s each on 16 vCPUs (AMD EPYC, Intel Xeon).", "levels of the glass in our DFT code, once with HSE06 and twice with dielectric-dependent PBE0, 6 runs (106 atoms): 314 to 906 s each on 16 vCPUs (AMD EPYC, Intel Xeon)."]}